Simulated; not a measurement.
{"reaction": "RhCp(CO)(CNMe) → RhCp(CO) + CNMe", "what": "Loss of CNMe from carbonyl(cyclopentadienyl)(methyl isocyanide)rhodium as a neutral molecule, in the gas", "ligands": {"Cp": "cyclopentadienyl", "CO": "carbonyl", "CNMe": "methyl isocyanide"}, "about": "Each species is calculated as one uncharged molecule in vacuum, in its lowest form found, whatever its form in a real solid, liquid or vapour. Molecules are chosen to fill series, and some have never been made.", "series": ["Loss of CNMe from MCp(CO)(CNMe) as a neutral molecule, in the gas", "Loss of L from RhCp(CO)L as a neutral molecule, in the gas"], "method": {"program": "The DFT code, in Gaussian basis sets, with all electrons and scalar relativity (X2C).", "structures": "Shapes, conformers and spins were searched with the learned potential OrbMol-v2. The lowest few of each spin were then relaxed in PBE0-D3(BJ), which also gave the harmonic vibrations. That used x2c-TZVPPall on C and H, and the energies' basis on other atoms.", "energies": "Single points on those structures, each with a search for lower electronic states, in x2c-TZVPPall (quadruple zeta from K on) with added diffuse functions, and with no counterpoise correction. Open shells are unrestricted, and so is a singlet where that lowers it. Each species has the spin that is lowest in ωB97M-V, which is the main method. ωB97M(2) is a double hybrid. Its second-order term can fail badly for a partly filled d shell, above all in the first row.", "CCSD(T)": "On restricted Hartree–Fock orbitals, in x2c-TZVPPall, plus MP2's change on going to x2c-QZVPPall with added diffuse functions. Hf to Hg instead have cc-pwCVTZ-PP and cc-pwCVQZ-PP, with core potentials. The valence is correlated, with any shells just under it, and the rest is frozen. It isn't extrapolated to a complete basis.", "thermal_terms": "An ideal gas at 1 bar, of rigid rotors with PBE0-D3(BJ)'s unscaled harmonic vibrations. The entropy of modes under about 100 cm⁻¹ is damped by Grimme's formula. Only one conformer counts, so entropies and free energies of floppy molecules are rough. All the methods share these terms, and the spin–orbit shift.", "charges_and_bond_orders": "Intrinsic charges and spin populations come from the DFT code's own form of intrinsic atomic orbitals, and bond orders are Wiberg–Mayer indices in similar orbitals.", "spin_orbit_coupling": "Its shift is that of self-consistent two-component PBE0, in a triple-zeta basis with spin–orbit core potentials on heavy atoms. A light degenerate radical has its first-order lowering instead, and a free F, Cl or Br atom has its hydride's shift plus that lowering (an atom's from the DFT code's built-in PBE atom)."}, "check_against_measurements": "This reaction counts as unchecked, as the check had too few cases like it. On 25 measured binding enthalpies of neutral ligands (mostly CO on transition metals, and amines and ethers on group 13), ωB97M-V is off by a mean of 13 kJ/mol (12%), and misses the marks that were set beforehand.", "check_of_the_search": "Of 139 random reactions that were searched again, with 2.5 times the effort and other random starts, 0 of 263 species and 2 of 32 saddles came out over 4 kJ/mol lower. The largest fall in a barrier was 41 kJ/mol (13%). The reaction enthalpies moved by a mean of 0.1 kJ/mol (0.04%). That leaves out 1 whose repeat hadn't ended.", "doubts": ["Some of these results are doubtful; see the notes after them."], "products_less_reactants": {"enthalpy_at_298_K_kJ_per_mol": {"ωB97M-V": 213.8, "PBE0-D3(BJ)": 239.3, "r²SCAN-D4": 248.3, "ωB97M(2)": 241.2, "CCSD(T)": 233.8}, "agreement": "The 5 values agree on its sign. They span 35 kJ/mol, or 16% of ωB97M-V's.", "its_parts_kJ_per_mol": {"ωB97M-V electronic energy": 223.8, "spin–orbit shift": -0.8, "PBE0-D3(BJ) zero-point energy": -9.5, "heating to 298 K": 0.3}, "PBE0-D3(BJ)_entropy_at_298_K_J_per_mol_K": 139, "ωB97M-V_Gibbs_energy_at_1_bar_kJ_per_mol": {"298 K": 172, "500 K": 141, "700 K": 110}, "D3(BJ)_dispersion's_part_of_PBE0's_value_kJ_per_mol": 10.0}, "the_broken_bond_in_PBE0-D3(BJ)": {"ligand": "CNMe", "distances_Å": {"Rh–C": 1.885}, "bond_order": 0.89, "relaxed_force_constant_N_per_m": 294, "ligand's_intrinsic_charge_e": 0.05, "ligand's_Bader_charge_e": 0.01, "electronic_energy_to_part_the_unrelaxed_fragments_kJ_per_mol": 254, "their_relaxation_afterwards_kJ_per_mol": {"the rest": -5, "the ligand": 0}}, "ceilings_on_the_rate": {"method": "A rough ceiling, as no path was searched: the equilibrium constant, times the rate at which the two products would rejoin if every collision of hard spheres 5 Å across did so, and at most kT/h. A barrier to rejoining, a change of spin or the need to line up makes the real rate lower, perhaps by powers of ten. It's the forward rate alone, in the high-pressure limit, so a small molecule at a reactor's pressure can be far slower, and a surface far faster. The rates aren't checked against measurements, and an error of 10 kJ/mol changes one 8-fold at 300 °C. The methods share their entropies, whose error can be tenfold too, and isn't in the spread.", "200 °C": {"log10_of_the_rate_per_s": {"ωB97M-V": -6.2, "PBE0-D3(BJ)": -9.0, "r²SCAN-D4": -10.0, "ωB97M(2)": -9.2, "CCSD(T)": -8.4}, "spread_across_methods_in_powers_of_ten": 3.8, "in_ωB97M-V": {"set_by": "the products' parting", "ΔH_kJ_per_mol": 212, "log10_of_the_prefactor_of_exp(−ΔH/RT)_per_s": 17.2}}, "300 °C": {"log10_of_the_rate_per_s": {"ωB97M-V": -2.0, "PBE0-D3(BJ)": -4.4, "r²SCAN-D4": -5.2, "ωB97M(2)": -4.5, "CCSD(T)": -3.9}, "spread_across_methods_in_powers_of_ten": 3.1, "in_ωB97M-V": {"set_by": "the products' parting", "ΔH_kJ_per_mol": 211, "log10_of_the_prefactor_of_exp(−ΔH/RT)_per_s": 17.2}}, "400 °C": {"log10_of_the_rate_per_s": {"ωB97M-V": 0.9, "PBE0-D3(BJ)": -1.1, "r²SCAN-D4": -1.8, "ωB97M(2)": -1.2, "CCSD(T)": -0.7}, "spread_across_methods_in_powers_of_ten": 2.7, "in_ωB97M-V": {"set_by": "the products' parting", "ΔH_kJ_per_mol": 210, "log10_of_the_prefactor_of_exp(−ΔH/RT)_per_s": 17.1}}}, "species": [{"species": "RhCp(CO)(CNMe)", "name": "carbonyl(cyclopentadienyl)(methyl isocyanide)rhodium", "formula": "C8H8NORh", "spin": "singlet", "spins_tried": ["singlet", "triplet"], "starts_relaxed": {"by the learned potential": 38, "by DFT, until clearly higher": 2}, "in_PBE0-D3(BJ)": {"bonds_to_the_centre": [{"ligand": "Cp", "count": 1, "binds": "by 5 of its 5 possible donor atoms", "distances_Å": {"Rh–C": [2.24, 2.249, 2.291, 2.295, 2.3]}, "sum_of_those_bonds'_orders": 0.93, "ligand's_intrinsic_charge_e": -0.44}, {"ligand": "CO", "count": 1, "distances_Å": {"Rh–C": 1.829}, "bond_order": 1.1, "relaxed_force_constant_N_per_m": 355, "ligand's_intrinsic_charge_e": -0.13}, {"ligand": "CNMe", "count": 1, "distances_Å": {"Rh–C": 1.885}, "bond_order": 0.89, "relaxed_force_constant_N_per_m": 294, "ligand's_intrinsic_charge_e": 0.05}], "angles_degrees": {"C–Rh–C": [88], "C–Rh–Cp": [134, 138]}, "centre's_charge_e": {"intrinsic": 0.52, "Bader": 0.45}, "dipole_moment_D": 4.02, "highest_filled_level_eV": -5.25, "orbital_gap_eV": 4.85, "zero_point_energy_kJ_per_mol": 368.1, "entropy_at_298_K_J_per_mol_K": 470, "strongest_harmonic_infrared_bands_[cm⁻¹,km/mol]": [[797, 82], [1450, 63], [2076, 978], [2272, 1210], [3050, 54]], "atoms_Å": "Rh 0.000 0.000 0.000; C 0.479 0.292 2.178; C 0.689 1.560 1.542; C -0.541 1.980 1.019; C -1.516 0.975 1.330; C -0.897 -0.030 2.113; H 1.238 -0.285 2.684; H 1.630 2.081 1.466; H -0.724 2.886 0.463; H -2.563 1.021 1.074; H -1.372 -0.903 2.528; C -0.814 -0.288 -1.612; O -1.308 -0.483 -2.629; C 1.435 -1.057 -0.612; N 2.326 -1.716 -0.979; C 3.412 -2.483 -1.427; H 3.111 -3.090 -2.281; H 4.237 -1.835 -1.730; H 3.758 -3.145 -0.632"}}, {"species": "RhCp(CO)", "name": "carbonyl(cyclopentadienyl)rhodium", "formula": "C6H5ORh", "spin": "singlet", "spins_tried": ["singlet", "triplet"], "electronic_energies_of_other_low_spins_over_this_one_kJ_per_mol": {"triplet": {"ωB97M-V": 8.7, "PBE0-D3(BJ)": 3.5, "r²SCAN-D4": 1.0, "ωB97M(2)": 16.2}}, "starts_relaxed": {"by the learned potential": 82, "by DFT, until clearly higher": 2}, "in_PBE0-D3(BJ)": {"bonds_to_the_centre": [{"ligand": "Cp", "count": 1, "binds": "by 5 of its 5 possible donor atoms", "distances_Å": {"Rh–C": [2.115, 2.259, 2.259, 2.307, 2.308]}, "sum_of_those_bonds'_orders": 1.35, "ligand's_intrinsic_charge_e": -0.33}, {"ligand": "CO", "count": 1, "distances_Å": {"Rh–C": 1.829}, "bond_order": 1.17, "relaxed_force_constant_N_per_m": 320, "ligand's_intrinsic_charge_e": -0.15}], "angles_degrees": {"C–Rh–Cp": [137]}, "centre's_charge_e": {"intrinsic": 0.49, "Bader": 0.39}, "dipole_moment_D": 2.36, "highest_filled_level_eV": -5.4, "orbital_gap_eV": 2.83, "zero_point_energy_kJ_per_mol": 239.7, "entropy_at_298_K_J_per_mol_K": 364, "strongest_harmonic_infrared_bands_[cm⁻¹,km/mol]": [[565, 19], [788, 72], [1030, 21], [1388, 12], [2065, 1076]], "atoms_Å": "Rh 0.000 0.000 0.000; C 1.709 1.435 -0.586; C 0.484 2.105 -0.661; C -0.117 2.011 0.646; C 0.835 1.415 1.550; C 1.925 1.011 0.772; H 2.392 1.267 -1.405; H 0.049 2.567 -1.531; H -1.059 2.452 0.933; H 0.705 1.276 2.610; H 2.794 0.477 1.127; C -1.739 -0.560 0.103; O -2.834 -0.896 0.172"}}, {"species": "CNMe", "name": "methyl isocyanide", "formula": "C2H3N", "smiles": "[C-]#[N+]C", "spin": "singlet"}], "notes_on_the_results": {"doubts": ["The DFT code warned of RhCp(CO) in r²SCAN-D4 (changed spin), so that method's value is less sure.", "In ωB97M-V the triplet of RhCp(CO) is only 9 kJ/mol higher, which is too little to be sure of its spin."]}, "run_times": ["search over shapes, conformers and spins, with the learned potential OrbMol-v2, 3 runs (6 to 19 atoms): 15 to 181 s each on 4 vCPUs (AMD EPYC).", "PBE0-D3(BJ) relaxations and vibrations, in the DFT code, 2 runs (13 to 19 atoms): 414 to 498 s each on 8 vCPUs (AMD EPYC).", "single points in four functionals, with PBE0's charges and bond orders, in the DFT code, 3 runs (13 to 19 atoms): 153 to 234 s each on 8 vCPUs (AMD EPYC).", "PBE0-D3(BJ) relaxations and vibrations, in the DFT code (6 atoms): 20 s on 4 vCPUs (AMD EPYC).", "single points in four functionals, with PBE0's charges and bond orders, in the DFT code (6 atoms): 32 s on 4 vCPUs (AMD EPYC).", "PBE0 single points without and with spin–orbit coupling, in the DFT code (19 atoms): 14 s on 8 vCPUs (AMD EPYC).", "CCSD(T) in a triple-zeta basis, and MP2 in a quadruple-zeta one, in the DFT code (19 atoms): 25 s on one H200.", "PBE0 single points without and with spin–orbit coupling, in the DFT code, 2 runs (6 to 13 atoms): 3 to 126 s each on 4 vCPUs (AMD EPYC).", "CCSD(T) in a triple-zeta basis, and MP2 in a quadruple-zeta one, in the DFT code (13 atoms): 193 s on 16 vCPUs (AMD EPYC).", "CCSD(T) in a triple-zeta basis, and MP2 in a quadruple-zeta one, in the DFT code (6 atoms): 10 s on 4 vCPUs (AMD EPYC).", "PBE0-D3(BJ) single points of the two unrelaxed fragments, in the DFT code (13 atoms): 62 s on 8 vCPUs (Intel Xeon)."]}